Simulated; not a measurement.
{"formula": "Li3Ag2Ge3", "space_group": "Pn-3m", "property": "optical response and colour of a metal", "method": {"name": "r²SCAN", "program": "dft", "known_error": "In our tests on 21 metals, its reflectance near 633 nm missed the measured one by 4 percentage points in the median, but by 19 to 28 in copper, TiN and AuAl₂, and in an earlier test by 38 in VN."}, "notes": ["The spectrum is that of independent particles, without local fields or spin–orbit coupling. The free electrons' damping isn't calculated, but taken as 0.1 eV. The transitions between bands are smeared by 0.1 eV, and their lifetimes, which would smooth peaks and dips, are left out.", "A reflectance is a flat surface's at normal incidence, and the colour is that of its mirror reflection in daylight. They and ε are means over polarisations. The film is free-standing and has that mean ε, and the sunlight is AM1.5G. The sphere is far smaller than the wavelength, and a value for a range is a mean over photon energy.", "r²SCAN puts the filled d bands of Ag too high, so any transitions from them begin too low, in a true metal by some tenths of an eV.", "The lowest plasmon is taken as the first energy at which ε₁ rises through zero with an ε₂ under 2, or under 5 if that zero is sharp. The strongest peak of energy loss can lie far higher. Over 8 eV ε₁ often grazes zero, so the plasmon can be many eV wide, and another zero could have counted. Its energy hasn't been tested against measurement."], "structure": {"origin_choice": 2, "cell": {"a": 6.378}, "sites": [["Li", "2a", 0.25, 0.25, 0.25], ["Li", "4b", 0, 0, 0], ["Ag", "4c", 0.5, 0.5, 0.5], ["Ge", "6d", 0.25, 0.75, 0.75]], "relaxed_in": "r²SCAN", "starting_structure": "a calculated one from the Materials Project"}, "values": {"unscreened_plasma_energy_of_free_electrons_eV": 4.47, "lowest_plasmon_eV": 13.56, "interband_onset_eV": null, "reflectance_percent": {"450 nm": 72, "550 nm": 77, "633 nm": 77, "650 nm": 78}, "permittivity_at_633_nm": {"ε1": -23, "ε2": 21}, "interband_ε2": {"0.5 eV": 73, "0.75 eV": 50, "1 eV": 50, "1.25 eV": 50, "1.5 eV": 47, "2 eV": 20, "3 eV": 6.2, "5 eV": 6.6}, "plasmonic_quality_−ε1/ε2_at_633_nm": 1.1, "colour_CIELAB": {"L*": 90, "a*": -1, "b*": 4, "C*": 4}, "sunlight_absorbed_by_an_opaque_piece_percent": 26, "daylight_through_a_10_nm_film_percent": 22, "absorption_of_a_small_sphere_in_water_um2_per_um3": {"400 to 700 nm": 17, "700 to 1350 nm": 2.8}, "mean_interband_ε2_from_800_to_2500_nm": 51}, "ground_state": {"method": "r²SCAN", "program": "dft", "energy_above_hull_meV_per_atom": 127, "magnetic_order": "none"}, "notes_on_the_results": {"notes": ["With the transitions between bands, the lowest plasmon lies at 13.56 eV, where the mean ε₁ rises through zero and ε₂, with the free electrons' part, is 0.58.", "Up to 8 eV, the mean ε₂ of the transitions between bands has a local peak of 8.9 at 4.2 eV. It is already over 1 at 0.3 eV, the lowest energy that is looked at, so no onset is given. A clear window, in which it stays under 1 just above the plasmon, is looked for only where the plasmon lies under 5 eV.", "Between 0.5 and 5 eV, a small sphere of it in water absorbs with its most prominent peak at 3.42 eV, where its cross-section for each volume is 65 μm² per μm³ and ε is −3.4 + 5.7i. By 5 eV that cross-section has risen further, to 81. The sphere's plasmon needs ε₁ near −3.5 and a small ε₂."]}, "run_times": {"this_property": ["r²SCAN single point with independent-particle optics (16 atoms, 256 k-points, 170 bands, k·p interpolation between the k-points): 77 s on 4 vCPUs (AMD EPYC)."]}}